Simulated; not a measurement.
{"series": "Core levels after adsorption of O on hydroxylated crystalline oxides", "what_changes": "the oxide", "about": "These values are gathered from the members' own records, and the series may have further members that aren't given here. A pair of members is compared in the methods that have both. The methods disagree on it if two put it in opposite orders, each by more than any stated margin, and it's otherwise too close to tell if one is within that margin. Signs are counted likewise. A percentage is null where the mean size is within the margin. Agreement between methods doesn't show that they're right.", "quantities": [{"quantity": "O 1s binding energy from the clean face's vacuum level, in eV", "methods_and_checks": ["Plane-wave PAW DFT in VASP 6.6.1, as the difference of total energies with and without a core hole, corrected on a surface for the hole's periodic images. Each functional takes the same structure, which r²SCAN+rVV10 in our DFT code relaxed, mostly from a learned potential's proposal. Each element's binding energies are tied to one measured line, so the functionals' agreement on their size shows little, and it's their changes between members that test them. The runs have a frozen core, and on our test molecules r²SCAN's 2p shifts of Al, Si, P and S were on average 6 to 7% larger than all-electron PySCF's, by up to 0.6 eV, and some metals' were off by as large a share or more. A small shift whose initial- and final-state parts nearly cancel can be off by a larger one. A member with unlike atoms of an element gives the sort that its note names. Unless the quantity names an element, that atom can be of another element from one member to the next, as the one that binds comes first. Outside metals each face has its own zero, its vacuum level, so a change of binding energy between faces includes that of their potentials, and spectra wouldn't show it as it stands. Members can differ in their site and coverage, and their own records have the known errors."], "members": [{"member": "hydroxylated MgO(111), with 13.1 bridging OH per nm²", "note": "1s of O, bonded to O of the surface; its own record has a doubt. Its energy was slow to settle, probably as electrons drifted into a level that the hole pulls down, so every functional's value may include some or all of that transfer. Its values, but for PBEsol's, are from a second start, which stops sooner, with less transfer of electrons, and where a transfer is real the first may be the better.", "HSE06": 533.93, "PBEsol": 533.78}, {"member": "hydroxylated α-Al₂O₃(0001), with 15.3 bridging OH per nm²", "note": "1s of O, bonded to O of the surface; its own record has a doubt. Its energy was slow to settle, probably as electrons drifted into a level that the hole pulls down, so every functional's value may include some or all of that transfer.", "HSE06": 535.29, "PBEsol": 535.08}, {"member": "α-cristobalite SiO₂(101) with 4.9 single silanols per nm²", "note": "1s of O, bonded to O and Si of the surface; its own record has a doubt; its sort is unchecked against measurements. Its energy was slow to settle, probably as electrons drifted into a level that the hole pulls down, so every functional's value may include some or all of that transfer.", "HSE06": 539.0}, {"member": "hydroxylated anatase TiO₂(001), with 4.7 terminal OH per nm²", "note": "1s of O, bonded to O and 3 Ti of the surface; its own record has a doubt. Its energy was slow to settle, probably as electrons drifted into a level that the hole pulls down, so every functional's value may include some or all of that transfer.", "r²SCAN": 538.38, "HSE06": 538.49, "PBEsol": 538.45}, {"member": "hydroxylated wurtzite ZnO(0001), with 5.6 bridging OH per nm²", "note": "1s of O, bonded to O and 2 Zn of the surface; its own record has a doubt. Its energy was slow to settle, probably as electrons drifted into a level that the hole pulls down, so every functional's value may include some or all of that transfer.", "r²SCAN": 534.74, "HSE06": 534.83, "PBEsol": 534.87}, {"member": "hydroxylated monoclinic ZrO₂(-111), with 4.5 bridging OH per nm²", "note": "1s of O, bonded to O and 3 Zr of the surface; its own record has a doubt; its sort is unchecked against measurements. Its energy was slow to settle, probably as electrons drifted into a level that the hole pulls down, so every functional's value may include some or all of that transfer.", "r²SCAN": 536.97, "HSE06": 537.0, "PBEsol": 537.15}, {"member": "hydroxylated monoclinic HfO₂(-111), with 2.3 terminal OH and 2.3 bridging OH per nm²", "note": "1s of O, bonded to O and 2 Hf of the surface; its own record has a doubt; its sort is unchecked against measurements. Its energy was slow to settle, probably as electrons drifted into a level that the hole pulls down, so every functional's value may include some or all of that transfer.", "r²SCAN": 537.43, "HSE06": 537.58, "PBEsol": 537.49}]}, {"quantity": "shift from the substrate's own line, of a surface atom that the species has changed, in eV", "methods_and_checks": ["Plane-wave PAW DFT in VASP 6.6.1, as the difference of total energies with and without a core hole, corrected on a surface for the hole's periodic images. Each functional takes the same structure, which r²SCAN+rVV10 in our DFT code relaxed, mostly from a learned potential's proposal. Each element's binding energies are tied to one measured line, so the functionals' agreement on their size shows little, and it's their changes between members that test them. The runs have a frozen core, and on our test molecules r²SCAN's 2p shifts of Al, Si, P and S were on average 6 to 7% larger than all-electron PySCF's, by up to 0.6 eV, and some metals' were off by as large a share or more. A small shift whose initial- and final-state parts nearly cancel can be off by a larger one. A member with unlike atoms of an element gives the sort that its note names. Unless the quantity names an element, that atom can be of another element from one member to the next, as the one that binds comes first. Outside metals each face has its own zero, its vacuum level, so a change of binding energy between faces includes that of their potentials, and spectra wouldn't show it as it stands. Members can differ in their site and coverage, and their own records have the known errors."], "members": [{"member": "hydroxylated MgO(111), with 13.1 bridging OH per nm²", "note": "1s of surface O bonded to H and 3 Mg, and to O of the species; its own record has a doubt. Its energy was slow to settle, probably as electrons drifted into a level that the hole pulls down, so every functional's value may include some or all of that transfer.", "r²SCAN": 4.32, "HSE06": 4.33, "PBEsol": 4.25}, {"member": "hydroxylated α-Al₂O₃(0001), with 15.3 bridging OH per nm²", "note": "1s of surface O bonded to H and 2 Al, and to O of the species", "r²SCAN": 3.79, "HSE06": 3.77, "PBEsol": 3.77}, {"member": "α-cristobalite SiO₂(101) with 4.9 single silanols per nm²", "note": "1s of surface O bonded to Si, and to O of the species; its own record has a doubt; its sort is unchecked against measurements. Its energy was slow to settle, probably as electrons drifted into a level that the hole pulls down, so every functional's value may include some or all of that transfer.", "HSE06": 1.16, "PBEsol": 1.07}, {"member": "hydroxylated anatase TiO₂(001), with 4.7 terminal OH per nm²", "note": "2p3/2 of surface Ti bonded to 5 O, and to O of the species", "r²SCAN": -0.35, "HSE06": -0.47, "PBEsol": -0.31}, {"member": "hydroxylated wurtzite ZnO(0001), with 5.6 bridging OH per nm²", "note": "2p3/2 of surface Zn bonded to 3 O, and to O of the species; its own record has a doubt. Its polar slab has a field that, by a PBEsol test of one ending, lowers the top's lines against the substrate's own by roughly 0.2 eV, which can be most of a shift.", "r²SCAN": 0.41, "HSE06": 0.5, "PBEsol": 0.33}, {"member": "hydroxylated monoclinic ZrO₂(-111), with 4.5 bridging OH per nm²", "note": "3d5/2 of surface Zr bonded to 7 O, and to O of the species; its sort is unchecked against measurements", "r²SCAN": 0.18, "HSE06": 0.19, "PBEsol": 0.17}, {"member": "hydroxylated monoclinic HfO₂(-111), with 2.3 terminal OH and 2.3 bridging OH per nm²", "note": "4f7/2 of surface Hf bonded to 6 O, and to O of the species; its sort is unchecked against measurements", "r²SCAN": 0.06, "HSE06": 0.08, "PBEsol": 0.05}]}]}